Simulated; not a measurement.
{"formula": "V2Se3", "space_group": "P-1", "property": "plasma frequency and Fermi velocity", "method": {"name": "r²SCAN", "program": "The DFT code and BoltzTraP2 26.3.1", "known_error": "In our tests on 28 metals, its plasma frequencies missed the measured ones by 13% in the median and were mostly too high, most of all in the magnets Fe and FeSn, at 1.7 and 2.6 times the measured."}, "notes": ["BoltzTraP2 interpolated the bands from 1366 irreducible k-points. The sums over the Fermi surface are at 300 K, without spin–orbit coupling. The plasma frequency is Drude's, unscreened. All electrons are taken to have one mean free path λ, which isn't calculated. Correlations that make electrons heavier are left out.", "These are the figures of the magnetic order that is given, and can change much with that order.", "The remaining notes are on the crystal's structure and ground state.", "Without a U, r²SCAN can turn an insulating sulfide or selenide with moments into a metal, as r²SCAN did GaV₄S₈ in our tests, though most such metals had no gap in HSE06 either.", "r²SCAN can give a metal moments that are too large, or that the real one lacks, and can choose the wrong order.", "r²SCAN's large moments on V made several metals' volumes over 5% too large in our tests."], "caution": "Some of these results are doubtful; see the notes after them.", "values": {"plasma_frequency_eV": 0.7, "rms_fermi_velocity_1e5_m_per_s": 1.37, "resistivity_times_mean_free_path_1e-16_ohm_m2": 159, "lowest_plasma_frequency_eV": 0.46, "highest_plasma_frequency_eV": 0.84, "resistivity_times_mean_free_path_along_best_axis_1e-16_ohm_m2": 119, "resistivity_times_mean_free_path_along_worst_axis_1e-16_ohm_m2": 305, "spin_polarisation_of_current_percent": 100}, "structure": {"cell": {"a": 6.283, "b": 6.447, "c": 6.931, "alpha": 63.54, "beta": 62.33, "gamma": 58.34}, "sites": [["V", "1a", 0, 0, 0], ["V", "1h", 0.5, 0.5, 0.5], ["V", "2i", 0.1407, 0.2038, 0.4803], ["Se", "2i", 0.086, 0.4035, 0.7623], ["Se", "2i", 0.2465, 0.9119, 0.2572], ["Se", "2i", 0.4112, 0.7722, 0.7275]], "relaxed_in": "r²SCAN", "starting_structure": "a calculated one from the Alexandria database"}, "ground_state": {"method": "r²SCAN", "program": "dft", "energy_above_hull_meV_per_atom": 22, "magnetic_order": "ferromagnetic"}, "notes_on_the_results": {"notes": ["The plasma frequency is 0.84 eV at 20° from a, 0.75 at 21° from [01−1] and 0.46 at 5° from [1−1−1], with a root mean square of 0.70.", "The resistivity times λ is 119 × 10⁻¹⁶ Ω m² at 23° from a, 140 at 20° from [1−11] and 305 at 6° from [1−1−1], with a harmonic mean of 159.", "The mean plasma frequency is 0.70 eV for the majority spin and 0.00 eV for the minority spin, which add in squares. In these sums the two spins have 0.20 and 0.00 states per eV and atom. With one relaxation time, the current's spin polarisation is 100%, in favour of the majority spin.", "In this method it has few carriers, whose number rests on a slight overlap of the bands, so these figures are only rough.", "The remaining notes are on the crystal's structure and ground state.", "Another structure of this formula, one built by analogy in space group P-1 too but with its atoms arranged differently, lies 18 meV per atom below the crystal."]}, "run_times": {"this_property": ["r²SCAN single point with band energies, 7 runs (10 atoms, 448 k-points, spin-polarised): from 48 s (bands at 197 k-points) to 71 s (bands at 320 k-points) on 16 vCPUs (AMD EPYC), summing to 6.8 min.", "BoltzTraP2, band interpolation and Boltzmann transport, 3 runs (10 atoms, 9 bands): from 4 s (197 irreducible k-points) to 8 s (1,366 irreducible k-points) on 4 vCPUs (AMD EPYC), summing to 16 s.", "Together these used 1.8 vCPU-hours."]}}